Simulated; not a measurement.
{"series": "the step X–H → bare X + H in a nearby bond, in a cell of charge +1 (X is the site's own atom), at the dangling bonds in a stack of HfSiO₄ on Si(001)", "what_changes": "the site", "about": "These values are gathered from the members' own records, and the series may have further members that aren't given here. A pair of members is compared in the methods that have both. The methods disagree on it if two put it in opposite orders, each by more than any stated margin, and it's otherwise too close to tell if one is within that margin. Signs are counted likewise. A percentage is null where the mean size is within the margin. Agreement between methods doesn't show that they're right.", "quantities": [{"quantity": "the reverse barrier, in eV", "methods_and_checks": ["Plane-wave PAW DFT, with waves that fade out about a cutoff of 510 eV and end at 561, the one k-point (¼, ¼, ¼) and 0.01 eV of Gaussian smearing. A learned potential proposed each route, and r²SCAN and HSE06 each relaxed its ends and its elastic band, unless a member's note says otherwise. The other hybrids are single points on HSE06's path, and the other functionals on r²SCAN's. Each member has its own lowest route, so the partner atoms can differ, as well as what the series changes. A route has a start and an end. Each is this route's own local minimum, with the reactants or the products side by side, and their lowest form can lie well under it. Against 10 measured activation energies of H₂'s reaction with dangling bonds and of the H's loss, with zero-point terms, HSE06 was 0.35 eV off on average (16% of their size). That missed our marks, but beat predicting no change between like cases. The others' mean misses were: HISS 0.36 eV (17%), r²SCAN 0.39 eV (18%). At the Si and Ge of a channel, its barriers counted from H₂ in the gas were on average 0.33 eV too low (21%), and its energies to free an H atom 0.48 eV too high (18%). Some of the measured barriers count from H₂ dissolved in the oxide, which could move that first error by 0.1 eV (6%) either way. Those are all in Si, SiGe, SiC or SiO₂, and no other material's, passivant's or step's energy was checked. "], "members": [{"member": "a dangling bond on Si, backed by three Si, at H114, 0.6 Å into the Si from interface 1, the upper (001) face of Si under HfSiO₄", "HSE06": 0.93, "HISS": 1.09, "r²SCAN": 0.88}, {"member": "a dangling bond on Si, backed by three Si, at H126, 0.5 Å into the Si from interface 2, the lower (001) face of Si under HfSiO₄", "HSE06": 0.53, "HISS": 0.66, "r²SCAN": 0.5}, {"member": "a dangling bond on Si, backed by two Si and one O, at H108, 0.7 Å into the Si from interface 1, the upper (001) face of Si under HfSiO₄", "HSE06": 0.79, "HISS": 0.9, "r²SCAN": 0.8}, {"member": "a dangling bond on Si, backed by two Si and one O, at H120, 0.6 Å into the Si from interface 2, the lower (001) face of Si under HfSiO₄", "note": "In r²SCAN another route's end, with the products placed otherwise, lies 0.18 eV under this one's, so the barrier from there is that much higher.", "HSE06": 0.47, "HISS": 0.59, "r²SCAN": 0.45}], "agreement": {"margin": 0.05, "all methods": {"on_each_member's_sign": {"agree": 4, "disagree": 0}, "on_each_pair's_order": {"agree": 5, "disagree": 0, "too_close_to_tell": 1}}, "HISS against HSE06": {"on_each_member's_sign": {"agree": 4, "disagree": 0}, "on_each_pair's_order": {"agree": 6, "disagree": 0}, "mean_difference": 0.13, "mean_absolute_difference_as_percent_of_the_mean_size": 19.1, "mean_absolute_difference_in_changes_between_members_as_percent_of_their_mean_size": 9.8}, "r²SCAN against HSE06": {"on_each_member's_sign": {"agree": 4, "disagree": 0}, "on_each_pair's_order": {"agree": 5, "disagree": 0, "too_close_to_tell": 1}, "mean_difference": -0.0225, "mean_absolute_difference_as_percent_of_the_mean_size": 4.0, "mean_absolute_difference_in_changes_between_members_as_percent_of_their_mean_size": 11.6}}}, {"quantity": "the top's height over the separated reactants, with the site neutral, any molecule in the gas and any carrier at the band edge of Si, in eV", "methods_and_checks": ["Plane-wave PAW DFT, with waves that fade out about a cutoff of 510 eV and end at 561, the one k-point (¼, ¼, ¼) and 0.01 eV of Gaussian smearing. A learned potential proposed each route, and r²SCAN and HSE06 each relaxed its ends and its elastic band, unless a member's note says otherwise. The other hybrids are single points on HSE06's path, and the other functionals on r²SCAN's. Each member has its own lowest route, so the partner atoms can differ, as well as what the series changes. A route has a start and an end. Each is this route's own local minimum, with the reactants or the products side by side, and their lowest form can lie well under it. Against 10 measured activation energies of H₂'s reaction with dangling bonds and of the H's loss, with zero-point terms, HSE06 was 0.35 eV off on average (16% of their size). That missed our marks, but beat predicting no change between like cases. The others' mean misses were: HISS 0.36 eV (17%), r²SCAN 0.39 eV (18%). At the Si and Ge of a channel, its barriers counted from H₂ in the gas were on average 0.33 eV too low (21%), and its energies to free an H atom 0.48 eV too high (18%). Some of the measured barriers count from H₂ dissolved in the oxide, which could move that first error by 0.1 eV (6%) either way. Those are all in Si, SiGe, SiC or SiO₂, and no other material's, passivant's or step's energy was checked. "], "members": [{"member": "a dangling bond on Si, backed by three Si, at H114, 0.6 Å into the Si from interface 1, the upper (001) face of Si under HfSiO₄", "HSE06": 2.2, "HISS": 2.19, "r²SCAN": 2.3}, {"member": "a dangling bond on Si, backed by three Si, at H126, 0.5 Å into the Si from interface 2, the lower (001) face of Si under HfSiO₄", "HSE06": 2.26, "HISS": 2.26, "r²SCAN": 2.38}, {"member": "a dangling bond on Si, backed by two Si and one O, at H108, 0.7 Å into the Si from interface 1, the upper (001) face of Si under HfSiO₄", "HSE06": 2.41, "HISS": 2.4, "r²SCAN": 2.57}, {"member": "a dangling bond on Si, backed by two Si and one O, at H120, 0.6 Å into the Si from interface 2, the lower (001) face of Si under HfSiO₄", "note": "In r²SCAN another route's end, with the products placed otherwise, lies 0.18 eV under this one's, so the barrier from there is that much higher.", "HSE06": 2.28, "HISS": 2.3, "r²SCAN": 2.39}], "agreement": {"margin": 0.05, "all methods": {"on_each_member's_sign": {"agree": 4, "disagree": 0}, "on_each_pair's_order": {"agree": 5, "disagree": 0, "too_close_to_tell": 1}}, "HISS against HSE06": {"on_each_member's_sign": {"agree": 4, "disagree": 0}, "on_each_pair's_order": {"agree": 5, "disagree": 0, "too_close_to_tell": 1}, "mean_difference": 0.0, "mean_absolute_difference_as_percent_of_the_mean_size": 0.4, "mean_absolute_difference_in_changes_between_members_as_percent_of_their_mean_size": 15.4}, "r²SCAN against HSE06": {"on_each_member's_sign": {"agree": 4, "disagree": 0}, "on_each_pair's_order": {"agree": 5, "disagree": 0, "too_close_to_tell": 1}, "mean_difference": 0.122, "mean_absolute_difference_as_percent_of_the_mean_size": 5.4, "mean_absolute_difference_in_changes_between_members_as_percent_of_their_mean_size": 29.2}}}]}